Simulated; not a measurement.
{"formula": "Cs2CdSn", "space_group": "Cmcm", "property": "refractive index and optical absorption", "method": {"name": "r²SCAN by independent particles, moved to HSE06's gap, without excitons, local fields, phonons or spin–orbit coupling", "program": "dft", "known_error": "In our tests on 54 crystals with direct gaps over 1.2 eV, it missed the refractive index measured below the gap by 3% on average, while Abbe numbers were about a quarter too high, and absorption near the edge was often only half the measured."}, "caution": "The crystal's structure or ground state is in some doubt; see the notes after the results.", "structure": {"cell": {"a": 12.085, "b": 8.813, "c": 7.034}, "sites": [["Cs", "8g", 0.1674, 0.3516, 0.25], ["Cd", "4a", 0, 0, 0], ["Sn", "4c", 0, 0.757, 0.25]], "relaxed_in": "r²SCAN", "starting_structure": "a calculated one from the Open Quantum Materials Database"}, "values": {"refractive_index_at_long_wavelengths": 3.14, "electronic_permittivity": 9.84, "refractive_index_at_589_nm": 3.67, "refractive_index_at_589_nm_by_polarisation": {"along a": 2.76, "along b": 4.24, "along c": 3.91}, "birefringence_at_long_wavelengths": 0.624, "birefringence_at_589_nm": 1.476, "abbe_number": null, "onset_of_direct_absorption_at_1_per_μm_eV": 1.01, "onset_above_band_gap_eV": 0.38, "onset_of_direct_absorption_at_10_per_μm_eV": 1.54, "direct_absorption_at_589_nm_per_μm": 36, "efficiency_of_an_ideal_solar_cell_0.5_μm_thick_by_direct_absorption_percent": 17.1}, "ground_state": {"method": "r²SCAN", "program": "dft", "energy_above_hull_meV_per_atom": 0, "magnetic_order": "none"}, "notes_on_the_results": {"notes": ["Every transition is moved up by 0.17 eV, which makes the least direct gap 0.63 eV, as in HSE06. That is also its band gap.", "The transition across r²SCAN's least direct gap, at Γ, is weak: its Kane energy 2|p|²/m is 0.30 eV, as a mean over polarisations (0.90 along a, 0.00 along b and 0.00 along c). The first transition at that point whose mean Kane energy is 1 eV or more lies 1.05 eV higher.", "Direct absorption that is under 1 per μm, but can still matter in a thick piece, begins at the least direct gap of 0.63 eV.", "Some polarisation reaches 1 per μm at 0.64 eV, and at 1.40 eV all of them do, a spread of 0.76 eV. By axis, it is first reached at 0.64 eV along a, 1.08 eV along b and 1.39 eV along c.", "Up to 8 eV, the mean ε₂, smoothed by 0.1 eV, has peaks of 13 at 1.7 eV and 16 at 2.3 eV.", "Light of 589 nm lies above the direct gap, so the index there is the real part of a complex one, which we haven't tested and which can change fast with the wavelength. The mean index doesn't rise from 656 nm to 486, where it is 3.46 and 2.16, so it has no Abbe number.", "Sunlight (AM1.5G) offers 61.3 mA/cm² above the band gap of 0.63 eV, of which a film 500 nm thick on a mirror, with no reflection at its front, absorbs 52.4. With only the radiative loss of a perfect absorber with that gap, a film's efficiency would be 17.1%.", "The onsets share the error of HSE06's gap. In our tests on 27 semiconductors to which it gave under 1 eV, HSE06 missed the measured gap by 0.2 eV on average.", "The remaining notes are on the crystal's structure and ground state.", "In r²SCAN, a gap as narrow as this crystal's is often half the real one, or less."]}, "run_times": {"this_property": ["HSE06 single point with band energies (8 atoms, 36 k-points, bands at 3 k-points): 18 s on 16 vCPUs (AMD EPYC).", "r²SCAN single point with independent-particle optics (8 atoms, 105 k-points, 114 bands, k·p interpolation between the k-points): 60 s on 4 vCPUs (AMD EPYC).", "r²SCAN single point with independent-particle optics (8 atoms, 105 k-points, 1 k-point for the optics, 13 empty bands): 32 s on 4 vCPUs (Intel Xeon).", "Together these used 11 vCPU-minutes."]}}